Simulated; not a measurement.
{"material": "amorphous SiO₂/largely crystalline HfO₂ with an oxide layer of 50% Be and 50% Y", "family": "dipole layers between amorphous silica and largely crystalline hafnia", "design": {"dopant": "Be", "codopant": "Y", "share": 50}, "added_cations_1e14_per_cm2": {"Be": 3.63, "Y": 3.63}, "method": "Learned potentials made this structure. NEP89 quenched the two films, and PET-MAD relaxed them, and then, with every mass set to 25 u, melted the middle of the stack at 5000 K, held it at 3200 K for 4.5 ps, cooled it to 1400 K in 9 ps and then to 100 K, and relaxed it. r²SCAN at 500 eV (PAW, Γ point, dipole correction) then relaxed it for up to 12 steps, towards 0.12 eV/Å. Atoms tagged 0 stayed where the potentials put them, and those tagged 2 moved as one body. The undoped stacks' and crystalline oxides' values were calculated beforehand in the DFT code, with the same PAW files. A threshold shift is the vacuum step of a blank, which is the same stack with a layer of HfO₂, less this stack's.", "check_against_measurements": "This method missed its check: for six elements, differences between mean shifts were 0.32 V off, where 0.25 was allowed and predicting no change gives 0.44. That supports a large change's direction, and not its size. The other quantities are unchecked. No measured shift was compared for Be. Measured with Y alone, in other stacks: −0.14 V for 0.1 nm of its oxide, and −0.22 V for 0.7 nm (Zheng et al., IEEE Transactions on Electron Devices, 2022).", "limits": "There is no silicon channel, gate metal or fixed charge, and the layer was put at the interface by hand. The potentials have no explicit long-range electrostatics. PET-MAD's energies favour large dipoles more than r²SCAN's do, so it probably exaggerates differences between layers. The slab's free faces can set its gap. The melt's height is fixed by an assumed volume for each oxide, which the added thickness mostly repeats.", "note": "This is one small glass. Its step scatters from glass to glass by 0.6 to 1.2 V, depending on the layer, so only the mean of many is a prediction. A state's shares are as the DFT code divides it among the atoms, and another division would give other shares.", "zero_of_the_shifts": "The blank only adds HfO₂ to HfO₂, which should shift nothing, yet its vacuum step lies 0.26 ± 0.05 V from that of the stack with no layer, for an unknown cause. So the zero of these shifts is unsure by about that much, and those from the blank were mostly more negative than the measured ones. This layer's mean shift is negative from the blank and positive from the stack with no layer, so the calculation doesn't show which way it moves a threshold.", "threshold_shift_of_all_cells_V": {"mean": -0.148, "standard_error": 0.07, "cells": 128, "mean_from_the_stack_with_no_layer": 0.117}, "r2SCAN": {"vacuum_step_hafnia_less_silica_eV": -0.401, "slab_gap_eV": 4.246, "highest_filled_state_shares": {"O": 0.95, "Si": 0.0, "Hf": 0.05, "Be": 0.0, "Y": 0.0}, "lowest_empty_state_shares": {"O": 0.49, "Si": 0.02, "Hf": 0.43, "Be": 0.01, "Y": 0.05}, "threshold_shift_V": -0.828, "largest_force_left_eV_per_angstrom": 0.076, "dopants": {"Be": {"effective_coordination_number": 3.15, "oxygen_bond_angstrom": 1.563, "share_of_its_oxygens_on_Si": 0.33, "share_of_its_oxygens_on_Hf": 0.44}, "Y": {"effective_coordination_number": 4.98, "oxygen_bond_angstrom": 2.232, "share_of_its_oxygens_on_Si": 0.14, "share_of_its_oxygens_on_Hf": 0.76}}, "Si_O_Si_bridges": 45, "oxygens_on_one_Si": 6, "O_O_bonds": 0}, "structure_from_the_learned_potentials": {"cell_angstrom": [10.5, 10.5, 28.0], "elements": "O Si O O Si Si O O O O O Si O Si O Si O O Si O O O O Si Si O Si O Si O Si O O O Si Si O O Si O O O Si O Si O Si Si Si O O O Si Si O O O Si O O O O O O O Si O O O O O O O O O Hf Hf O O O O O O O O Hf O O O O O O O Hf O O O O O O Hf Hf O O O O Hf O Hf Hf O O O Hf Hf O O O O Hf O O O Hf O Hf O O O Hf Hf Hf O Hf O Hf O Hf Hf Hf Hf O O Hf O Be O Y O Y O Be Be Be O O O Y O O Y O", "tags": "100000110010011000101101101111001010101110010001001100001110001000001010212211122222122112221212211112211111122111121221112122222222221111221111111111111111111111", "positions_angstrom": [[8.322, 9.538, 9.522], [5.124, 1.172, 6.123], [5.323, 3.706, 8.461], [8.865, 1.651, 5.826], [7.66, 2.62, 6.344], [10.136, 1.412, 6.796], [4.645, 0.955, 12.616], [3.831, 0.388, 10.241], [8.237, 4.099, 6.092], [4.528, 6.225, 8.467], [0.108, 8.552, 12.184], [8.641, 9.618, 7.952], [7.549, 8.554, 5.101], [3.568, 0.039, 13.661], [2.882, 0.968, 14.826], [0.167, 6.698, 8.487], [8.772, 8.165, 7.25], [3.753, 8.69, 8.928], [2.883, 9.99, 9.302], [9.89, 0.076, 7.674], [9.853, 4.279, 10.065], [4.318, 9.221, 14.168], [0.75, 8.021, 7.69], [9.613, 7.508, 11.421], [1.662, 8.966, 11.717], [2.434, 0.303, 7.986], [7.182, 8.846, 10.448], [8.082, 8.008, 11.503], [2.423, 3.775, 10.981], [3.391, 4.429, 9.898], [5.025, 7.752, 8.511], [9.002, 6.321, 5.282], [5.92, 1.832, 10.232], [10.246, 2.674, 7.824], [9.222, 1.956, 12.043], [6.013, 2.256, 8.658], [9.816, 0.775, 12.916], [3.163, 4.462, 7.063], [10.402, 2.817, 9.499], [1.389, 5.045, 11.469], [6.224, 9.909, 11.182], [3.552, 1.296, 5.742], [1.809, 5.321, 6.761], [2.263, 10.063, 12.748], [9.44, 5.14, 6.31], [1.423, 5.681, 8.314], [2.34, 0.419, 6.377], [10.254, 4.694, 11.59], [8.935, 7.883, 5.642], [7.305, 10.165, 7.228], [1.604, 9.596, 10.214], [10.016, 3.424, 12.582], [4.047, 4.688, 8.455], [1.264, 8.144, 6.141], [5.156, 1.198, 7.76], [0.493, 4.634, 6.041], [6.231, 7.871, 9.585], [5.17, 0.634, 11.081], [9.58, 1.771, 10.424], [9.471, 5.82, 7.788], [0.996, 1.225, 5.971], [10.416, 8.448, 5.238], [9.618, 6.05, 12.17], [2.024, 6.709, 5.895], [6.22, 2.295, 5.632], [6.49, 9.203, 6.18], [7.465, 2.416, 7.949], [5.609, 8.139, 7.035], [10.196, 7.2, 9.937], [2.268, 9.375, 5.854], [1.446, 2.772, 10.125], [5.518, 10.246, 5.445], [4.502, 4.989, 22.849], [5.54, 5.007, 19.257], [6.987, 10.237, 21.082], [8.462, 3.238, 22.468], [9.388, 6.939, 18.786], [5.621, 8.442, 19.294], [2.632, 5.828, 13.637], [1.737, 3.234, 21.083], [4.504, 8.486, 22.846], [6.984, 3.239, 21.086], [9.709, 3.246, 20.881], [4.505, 1.488, 22.846], [6.067, 1.608, 14.982], [5.872, 4.989, 21.376], [4.462, 10.24, 20.889], [3.003, 3.651, 17.989], [0.628, 2.936, 16.919], [1.737, 6.734, 21.085], [2.062, 1.482, 22.896], [9.757, 1.49, 22.835], [8.031, 9.756, 15.756], [0.623, 4.985, 21.368], [6.212, 10.295, 17.378], [7.316, 8.489, 22.897], [2.062, 4.982, 22.898], [0.498, 1.463, 19.25], [2.699, 6.724, 18.396], [6.332, 3.18, 17.202], [2.551, 2.138, 16.459], [0.626, 8.484, 21.365], [4.458, 6.74, 20.89], [5.654, 1.484, 19.369], [0.416, 8.506, 19.239], [7.75, 4.274, 14.793], [9.595, 3.723, 15.328], [0.525, 5.134, 15.164], [7.003, 8.429, 16.945], [0.627, 1.484, 21.365], [7.317, 1.487, 22.896], [3.987, 1.412, 17.549], [6.761, 6.957, 15.49], [9.842, 10.304, 18.665], [7.197, 1.302, 16.484], [2.062, 8.486, 22.896], [8.631, 1.426, 18.213], [6.986, 6.737, 21.086], [1.739, 10.235, 21.08], [6.978, 5.126, 16.491], [7.573, 6.503, 17.908], [4.86, 5.391, 16.726], [9.755, 4.99, 22.842], [9.869, 3.032, 18.64], [9.757, 8.486, 22.837], [8.463, 6.736, 22.469], [4.457, 3.243, 20.891], [9.71, 6.739, 20.88], [7.315, 4.987, 22.899], [3.208, 3.234, 22.475], [8.463, 10.236, 22.466], [5.874, 1.487, 21.374], [9.713, 10.238, 20.88], [3.209, 10.234, 22.472], [4.942, 7.996, 16.989], [4.837, 3.167, 18.623], [8.479, 8.786, 18.438], [4.642, 6.74, 18.624], [3.209, 6.734, 22.475], [5.875, 8.488, 21.374], [4.687, 10.262, 18.696], [8.872, 4.217, 17.14], [0.131, 4.948, 19.139], [1.652, 8.326, 17.46], [9.034, 1.78, 15.466], [2.22, 6.255, 12.241], [2.478, 7.596, 11.698], [4.513, 7.247, 14.968], [4.88, 4.712, 14.193], [6.102, 2.951, 13.466], [2.914, 9.558, 18.27], [1.619, 6.147, 14.776], [4.326, 4.478, 15.618], [3.32, 4.35, 13.704], [2.996, 3.745, 15.348], [2.227, 7.189, 15.771], [7.692, 2.313, 12.265], [9.826, 10.383, 14.839], [3.179, 3.461, 12.355], [0.06, 6.922, 17.268], [1.524, 5.151, 17.312], [0.376, 9.947, 16.9]]}, "structure_after_r2SCAN": {"cell_angstrom": [10.5, 10.5, 28.0], "elements": "O Si O O Si Si O O O O O Si O Si O Si O O Si O O O O Si Si O Si O Si O Si O O O Si Si O O Si O O O Si O Si O Si Si Si O O O Si Si O O O Si O O O O O O O Si O O O O O O O O O Hf Hf O O O O O O O O Hf O O O O O O O Hf O O O O O O Hf Hf O O O O Hf O Hf Hf O O O Hf Hf O O O O Hf O O O Hf O Hf O O O Hf Hf Hf O Hf O Hf O Hf Hf Hf Hf O O Hf O Be O Y O Y O Be Be Be O O O Y O O Y O", "tags": "100000110010011000101101101111001010101110010001001100001110001000001010212211122222122112221212211112211111122111121221112122222222221111221111111111111111111111", "positions_angstrom": [[8.347, 9.497, 9.52], [5.124, 1.172, 6.123], [5.323, 3.706, 8.461], [8.865, 1.651, 5.826], [7.66, 2.62, 6.344], [10.136, 1.412, 6.796], [4.667, 0.827, 12.546], [3.81, 0.394, 10.195], [8.237, 4.099, 6.092], [4.528, 6.225, 8.467], [0.129, 8.392, 12.21], [8.641, 9.618, 7.952], [7.549, 8.554, 5.101], [3.688, -0.179, 13.536], [2.986, 0.713, 14.698], [0.167, 6.698, 8.487], [8.772, 8.165, 7.25], [3.753, 8.69, 8.928], [2.857, 9.974, 9.295], [9.89, 0.076, 7.674], [9.86, 4.177, 10.04], [4.504, 9.014, 13.93], [0.75, 8.021, 7.69], [9.6, 7.388, 11.432], [1.653, 8.822, 11.633], [2.434, 0.303, 7.986], [7.204, 8.786, 10.421], [8.08, 7.936, 11.494], [2.455, 3.647, 10.901], [3.395, 4.456, 9.896], [5.025, 7.752, 8.511], [9.002, 6.321, 5.282], [5.909, 1.821, 10.224], [10.246, 2.674, 7.824], [9.412, 1.714, 11.887], [6.013, 2.256, 8.658], [10.184, 0.576, 12.642], [3.163, 4.462, 7.063], [10.457, 2.761, 9.444], [1.403, 4.893, 11.424], [6.211, 9.852, 11.08], [3.552, 1.296, 5.742], [1.809, 5.321, 6.761], [2.334, 9.811, 12.706], [9.44, 5.14, 6.31], [1.423, 5.681, 8.314], [2.34, 0.419, 6.377], [10.281, 4.565, 11.56], [8.935, 7.883, 5.642], [7.305, 10.165, 7.228], [1.569, 9.567, 10.184], [10.085, 3.243, 12.496], [4.047, 4.688, 8.455], [1.264, 8.144, 6.141], [5.156, 1.198, 7.76], [0.493, 4.634, 6.041], [6.262, 7.81, 9.551], [5.165, 0.577, 11.018], [9.703, 1.62, 10.268], [9.471, 5.82, 7.788], [0.996, 1.225, 5.971], [10.416, 8.448, 5.238], [9.593, 5.904, 12.116], [2.024, 6.709, 5.895], [6.22, 2.295, 5.632], [6.49, 9.203, 6.18], [7.465, 2.416, 7.949], [5.609, 8.139, 7.035], [10.179, 7.163, 9.935], [2.268, 9.375, 5.854], [1.517, 2.7, 9.972], [5.518, 10.246, 5.445], [4.794, 4.76, 22.457], [5.845, 4.777, 18.874], [7.278, 10.009, 20.69], [8.753, 3.009, 22.076], [9.666, 6.715, 18.404], [5.931, 8.214, 18.904], [2.938, 5.667, 13.334], [2.028, 3.006, 20.691], [4.796, 8.258, 22.454], [7.275, 3.01, 20.694], [10.0, 3.018, 20.489], [4.796, 1.259, 22.454], [6.296, 1.359, 14.683], [6.163, 4.76, 20.984], [4.753, 10.011, 20.497], [3.24, 3.444, 17.72], [0.835, 2.773, 16.565], [2.028, 6.506, 20.693], [2.354, 1.254, 22.504], [10.048, 1.261, 22.443], [8.327, 9.528, 15.42], [0.915, 4.756, 20.976], [6.472, 10.065, 16.987], [7.608, 8.26, 22.505], [2.353, 4.754, 22.506], [0.775, 1.259, 18.845], [2.964, 6.509, 18.05], [6.551, 2.969, 16.811], [2.738, 1.945, 16.263], [0.918, 8.255, 20.973], [4.75, 6.511, 20.498], [5.986, 1.253, 18.975], [0.694, 8.279, 18.857], [7.983, 4.048, 14.452], [9.846, 3.496, 14.98], [0.766, 4.93, 14.763], [7.271, 8.205, 16.597], [0.918, 1.255, 20.973], [7.609, 1.258, 22.504], [4.224, 1.202, 17.273], [7.008, 6.729, 15.139], [10.106, 10.088, 18.304], [7.483, 1.064, 16.137], [2.354, 8.257, 22.504], [8.891, 1.201, 17.854], [7.277, 6.509, 20.694], [2.031, 10.007, 20.688], [7.231, 4.903, 16.162], [7.85, 6.288, 17.541], [5.093, 5.208, 16.414], [10.046, 4.762, 22.45], [10.1, 2.826, 18.284], [10.048, 8.258, 22.445], [8.754, 6.507, 22.077], [4.748, 3.014, 20.499], [10.001, 6.51, 20.488], [7.606, 4.759, 22.507], [3.499, 3.005, 22.083], [8.754, 10.008, 22.074], [6.165, 1.258, 20.982], [10.004, 10.01, 20.488], [3.5, 10.005, 22.08], [5.197, 7.791, 16.641], [5.103, 2.929, 18.29], [8.763, 8.569, 18.064], [4.908, 6.512, 18.26], [3.5, 6.505, 22.083], [6.166, 8.26, 20.982], [4.97, 10.032, 18.324], [9.091, 3.99, 16.795], [0.392, 4.74, 18.757], [1.93, 8.113, 17.122], [9.306, 1.553, 15.107], [2.359, 6.097, 12.012], [2.416, 7.44, 11.43], [4.766, 7.003, 14.653], [5.093, 4.478, 13.932], [6.362, 2.776, 13.254], [3.19, 9.335, 17.928], [1.882, 5.939, 14.452], [4.565, 4.244, 15.362], [3.521, 4.142, 13.483], [3.204, 3.558, 15.112], [2.496, 6.947, 15.455], [7.867, 1.922, 12.09], [10.148, 10.12, 14.537], [3.224, 3.22, 12.213], [0.323, 6.708, 16.882], [1.805, 4.956, 16.952], [0.664, 9.742, 16.558]]}, "run_times": ["melt and quench of 2 cells with the learned potential PET-MAD, 64 runs (162 atoms): 2,547 to 5,842 s each on 4 vCPUs (AMD EPYC, Intel Xeon).", "r²SCAN relaxation, 128 runs (162 atoms): 96 to 943 s each on 16 vCPUs (AMD EPYC, Intel Xeon).", "HSE06 single point, 4 runs (162 atoms): 410 to 901 s each on 16 vCPUs (AMD EPYC, Intel Xeon)."]}